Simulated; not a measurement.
{"formula": "Cu15InAl4", "space_group": "P4/mmm", "property": "plasma frequency and Fermi velocity", "method": {"name": "r²SCAN", "program": "The DFT code and BoltzTraP2 26.3.1", "known_error": "In our tests on 28 metals, its plasma frequencies missed the measured ones by 13% in the median and were mostly too high, most of all in the magnets Fe and FeSn, at 1.7 and 2.6 times the measured."}, "notes": ["BoltzTraP2 interpolated the bands from 9990 irreducible k-points. The sums over the Fermi surface are at 300 K, without spin–orbit coupling. The plasma frequency is Drude's, unscreened. All electrons are taken to have one mean free path λ, which isn't calculated. Correlations that make electrons heavier are left out."], "structure": {"cell": {"a": 3.697, "c": 18.19}, "sites": [["Cu", "1a", 0, 0, 0], ["Cu", "2e", 0, 0.5, 0.5], ["Cu", "2g", 0, 0, 0.2072], ["Cu", "2g", 0, 0, 0.4022], ["Cu", "4i", 0, 0.5, 0.1094], ["Cu", "4i", 0, 0.5, 0.3049], ["In", "1c", 0.5, 0.5, 0], ["Al", "2h", 0.5, 0.5, 0.2068], ["Al", "2h", 0.5, 0.5, 0.4026]], "relaxed_in": "r²SCAN", "starting_structure": "a calculated one from the Alexandria database"}, "values": {"plasma_frequency_eV": 7.87, "rms_fermi_velocity_1e5_m_per_s": 10.3, "resistivity_times_mean_free_path_1e-16_ohm_m2": 8.52, "lowest_plasma_frequency_eV": 7.16, "highest_plasma_frequency_eV": 8.2, "resistivity_times_mean_free_path_along_best_axis_1e-16_ohm_m2": 7.96, "resistivity_times_mean_free_path_along_worst_axis_1e-16_ohm_m2": 9.9}, "ground_state": {"method": "r²SCAN", "program": "dft", "energy_above_hull_meV_per_atom": 24, "magnetic_order": "none"}, "notes_on_the_results": {"notes": ["The plasma frequency is 8.20 eV in the ab plane and 7.16 along c, with a root mean square of 7.87. On their own k-mesh, these sums have 0.28 states per eV and atom at the Fermi level.", "The resistivity times λ is 7.96 × 10⁻¹⁶ Ω m² in the ab plane and 9.90 along c, with a harmonic mean of 8.52."]}, "run_times": {"this_property": ["r²SCAN single point with band energies, 43 runs (20 atoms, 256 k-points): from 17 s (bands at 45 k-points) to 84 s (bands at 320 k-points) on 16 vCPUs, summing to 31 min.", "BoltzTraP2, band interpolation and Boltzmann transport, 5 runs (20 atoms, 11 bands): from 9 s (45 irreducible k-points) to 30 s (1,368 irreducible k-points) on 4 vCPUs, summing to 91 s.", "BoltzTraP2, band interpolation and Boltzmann transport, 2 runs (20 atoms, 11 bands): 74 s (3,672 irreducible k-points) and 9.5 min (9,990 irreducible k-points) on 32 vCPUs (AMD EPYC).", "Together these used 14 vCPU-hours."]}}